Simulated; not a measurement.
{"series": "Loss of SiH3 from MCp2(SiH3) as a radical, in the gas", "what_changes": "the central atom, M", "about": "These values are gathered from the members' own records, and the series may have further members that aren't given here. A pair of members is compared in the methods that have both. The methods disagree on it if two put it in opposite orders, each by more than any stated margin, and it's otherwise too close to tell if one is within that margin. Signs are counted likewise. A percentage is null where the mean size is within the margin. Agreement between methods doesn't show that they're right.", "quantities": [{"quantity": "the reaction's enthalpy at 298 K, in kJ/mol", "methods_and_checks": ["Single points, in Gaussian bases, on PBE0-D3(BJ) structures, with shared vibrational and spin–orbit terms. CCSD(T) is in a triple-zeta basis, with MP2's correction to quadruple zeta. A member may never have been made. The check that follows covers only the members that are marked as within it. On 30 measured transition metals' bond enthalpies (nearly all to F, Cl or methyl, and none of them to Zr or Hf), ωB97M-V is off by a mean of 18 kJ/mol (4.8%), and passes the marks that were set beforehand."], "members": [{"member": "ScCp2(SiH3)", "ωB97M-V": 241.6, "PBE0-D3(BJ)": 237.5, "r²SCAN-D4": 230.0, "ωB97M(2)": 252.3, "CCSD(T)": 254.2}, {"member": "YCp2(SiH3)", "note": "The DFT code warned of YCp2 in CCSD(T) (large singles), so that method's value is less sure.", "ωB97M-V": 283.5, "PBE0-D3(BJ)": 269.4, "r²SCAN-D4": 256.7, "ωB97M(2)": 269.8, "CCSD(T)": 276.9}, {"member": "LaCp2(SiH3)", "note": "CCSD(T) is unsure for LaCp2, whose T1 diagnostic is 0.070.", "ωB97M-V": 263.4, "PBE0-D3(BJ)": 247.7, "r²SCAN-D4": 233.3, "ωB97M(2)": 252.7, "CCSD(T)": 261.3}], "agreement": {"margin": 4.0, "all methods": {"on_each_member's_sign": {"agree": 3, "disagree": 0}, "on_each_pair's_order": {"agree": 2, "disagree": 0, "too_close_to_tell": 1}}, "PBE0-D3(BJ) against ωB97M-V": {"on_each_member's_sign": {"agree": 3, "disagree": 0}, "on_each_pair's_order": {"agree": 3, "disagree": 0}, "mean_difference": -11.3, "mean_absolute_difference_as_percent_of_the_mean_size": 4.3, "mean_absolute_difference_in_changes_between_members_as_percent_of_their_mean_size": 27.7}, "r²SCAN-D4 against ωB97M-V": {"on_each_member's_sign": {"agree": 3, "disagree": 0}, "on_each_pair's_order": {"agree": 2, "disagree": 0, "too_close_to_tell": 1}, "mean_difference": -22.8, "mean_absolute_difference_as_percent_of_the_mean_size": 8.7, "mean_absolute_difference_in_changes_between_members_as_percent_of_their_mean_size": 44.2}, "ωB97M(2) against ωB97M-V": {"on_each_member's_sign": {"agree": 3, "disagree": 0}, "on_each_pair's_order": {"agree": 2, "disagree": 0, "too_close_to_tell": 1}, "mean_difference": -4.57, "mean_absolute_difference_as_percent_of_the_mean_size": 4.5, "mean_absolute_difference_in_changes_between_members_as_percent_of_their_mean_size": 58.2}, "CCSD(T) against ωB97M-V": {"on_each_member's_sign": {"agree": 3, "disagree": 0}, "on_each_pair's_order": {"agree": 3, "disagree": 0}, "mean_difference": 1.3, "mean_absolute_difference_as_percent_of_the_mean_size": 2.7, "mean_absolute_difference_in_changes_between_members_as_percent_of_their_mean_size": 45.8}}}, {"quantity": "the length of the bond that breaks, in Å", "methods_and_checks": ["Relaxed in PBE0-D3(BJ), in the DFT code. On 33 measured gas-phase bond lengths, PBE0-D3(BJ) is off by a mean of 0.009 Å (0.5%), and passes the marks that were set beforehand."], "members": [{"member": "ScCp2(SiH3)", "PBE0-D3(BJ)": 2.734}, {"member": "YCp2(SiH3)", "PBE0-D3(BJ)": 2.911}, {"member": "LaCp2(SiH3)", "PBE0-D3(BJ)": 3.037}]}]}